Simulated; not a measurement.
{"formula": "BaScBSe4", "space_group": "P2_1/m", "property": "orbital make-up of the electronic states", "method": {"name": "r²SCAN, with Löwdin's projections of the states", "program": "our DFT code", "known_error": "In our tests on 61 crystals, our DFT code and VASP agreed within 0.05 eV on a centre and 1 point on a share nine times in ten, but another choice of orbitals often changes a share by 10 to 60% of itself, and typically moves a centre by 0.1 eV, or by 0.3 for an early metal's d and 0.7 for a metal's p."}, "notes": ["Our DFT code projects the states on free atoms' orbitals, made orthogonal by Löwdin's method, and our own script averages over energy, so counts and shares are approximate.", "A shell's centre is the mean energy of the middle 80% of its filled states, over all its element's atoms, and its marks are the means around their 10% and 90% points. Its count includes its share of the bonds, so a formally empty shell has one too.", "Energies are from the valence-band top, and states are counted down to −17 eV. A shell may have gaps between its marks, so its centre is a mean and needn't be a level. Weight in a distant band can pull a mark far out, and the centre too.", "The shares of the highest filled and the lowest empty state are means over any states that are degenerate with them. Those within 0.3 eV can differ, since a flatter band nearby can outweigh that state.", "The rest of the states lies in shells that aren't named, such as most elements' outer s, or in no orbital, as between the atoms. Most metals' empty p shells aren't projected on, so their neighbours' counts and shares take in part of that weight.", "The empty d shell of Ba is projected on for the shares, and not for the counts.", "The d shells of Ba and Sc are wide enough to take in part of the neighbours' states, so their weight in the filled states can be too high.", "These states are calculated without spin–orbit coupling, which would split Ba 5p and Se 4p.", "The remaining notes are on the crystal's structure and ground state.", "The gap in r²SCAN is typically 20 to 30% too narrow, by our tests."], "structure": {"cell": {"a": 6.288, "b": 6.702, "c": 8.496, "beta": 108.19}, "sites": [["Ba", "2e", 0.2374, 0.25, 0.4339], ["Sc", "2e", 0.2676, 0.25, 0.9458], ["B", "2e", 0.7139, 0.25, 0.8271], ["Se", "2e", 0.9008, 0.25, 0.6615], ["Se", "2e", 0.9251, 0.25, 0.0651], ["Se", "4f", 0.4979, 0.506, 0.2108]], "relaxed_in": "r²SCAN", "starting_structure": "a calculated one from the Alexandria database"}, "values": {"filled_shells": {"Ba 5p": {"electrons_per_atom": 6.0, "centre_eV": -13.44, "lower_mark_eV": -14.0, "upper_mark_eV": -12.5}, "Sc 3d": {"electrons_per_atom": 1.6, "centre_eV": null, "lower_mark_eV": null, "upper_mark_eV": -1.2}, "B 2p": {"electrons_per_atom": 2.3, "centre_eV": null, "lower_mark_eV": null, "upper_mark_eV": -2.7}, "Se 4p": {"electrons_per_atom": 4.7, "centre_eV": -2.77, "lower_mark_eV": -5.5, "upper_mark_eV": -1.1}}, "shares_within_0.3_eV_of_the_valence_band_top_percent": {"Se 4p": 93, "Sc 3d": 2, "Ba 5d": 2, "B 2p": 1, "the rest": 2}, "shares_within_0.3_eV_of_the_conduction_band_bottom_percent": {"Sc 3d": 76, "Ba 5d": 7, "Se 4p": 6, "B 2p": 1, "the rest": 11}, "shares_of_the_highest_filled_state_percent": {"Se 4p": 95, "Sc 3d": 2, "B 2p": 1, "the rest": 1}, "shares_of_the_lowest_empty_state_percent": {"Sc 3d": 68, "Ba 5d": 14, "Se 4p": 7, "the rest": 10}}, "ground_state": {"method": "r²SCAN", "program": "our DFT code", "energy_above_hull_meV_per_atom": 85, "magnetic_order": "none"}, "notes_on_the_results": {"notes": ["Part of Sc 3d lies far down, among the s bands, which pull its lower mark down to −8.6 eV, and can pull its centre too, which comes out at −2.62 eV, so neither is given as a value.", "Part of B 2p lies far down, among the s bands, which pull its lower mark down to −13.2 eV, and can pull its centre too, which comes out at −6.59 eV, so neither is given as a value.", "The highest energy at which Ba 5p holds most of the states is −13.21 eV, with no empty range between that and the next filled states."]}, "run_times": {"this_property": ["Our DFT code, r²SCAN single point with density of states, 2 runs (14 atoms, 60 k-points, 630-point k-mesh for the density of states): 37 to 43 s each on 16 vCPUs (AMD EPYC).", "Of these, the runs added for the analysis of the shells (methods run: r²SCAN) used 9.9 vCPU-minutes.", "Of these, the runs added for the analysis of the band edges (methods run: r²SCAN) used 11 vCPU-minutes.", "A calculation may also rest on runs that weren't added for it."]}}